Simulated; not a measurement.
{"formula": "C8H24MnN2Se10Sn4", "space_group": "I-4", "property": "band gap", "method": {"name": "HSE06, without phonons or spin–orbit coupling, but for the values that name the coupling", "program": "dft", "known_error": "In our tests on eight chalcogenides of divalent manganese, HSE06 missed the measured gap by 0.3 eV on average, and was about 1 eV too narrow in the one oxide."}, "notes": ["Whether the gap is direct is judged in the zone of the magnetic cell, which is twice as large as the crystal's primitive cell and folds its bands.", "That is with the moments along c, and is only an estimate, since a magnet's band edges may be other states in the two methods.", "The remaining notes are on the crystal's structure and ground state.", "r²SCAN+rVV10 can choose the wrong magnetic order, or give one to a crystal that really has none."], "values": {"band_gap_eV": 2.12, "gap_type": "direct", "least_direct_gap_eV": 2.12, "band_gap_with_spin_orbit_eV": 2.12}, "structure": {"cell": {"a": 9.835, "c": 15.335}, "sites": [["N", "2a", 0, 0, 0], ["N", "2c", 0, 0.5, 0.25], ["H", "8g", 0.0284, 0.149, 0.0961], ["H", "8g", 0.0512, 0.3611, 0.1517], ["H", "8g", 0.0585, 0.7046, 0.2355], ["H", "8g", 0.0699, 0.1353, 0.9028], ["H", "8g", 0.0908, 0.3752, 0.3453], ["H", "8g", 0.095, 0.8087, 0.0143], ["Mn", "2b", 0, 0, 0.5], ["Sn", "8g", 0.0829, 0.3117, 0.6567], ["C", "8g", 0.0361, 0.6182, 0.1934], ["C", "8g", 0.0549, 0.8887, 0.0562], ["Se", "4f", 0, 0.5, 0.5547], ["Se", "8g", 0.1101, 0.7832, 0.7485], ["Se", "8g", 0.1293, 0.8069, 0.4292]], "relaxed_in": "r²SCAN+rVV10", "starting_structure": "a measured one from the Crystallography Open Database"}, "ground_state": {"method": "r²SCAN+rVV10", "program": "dft", "energy_above_hull_meV_per_atom": 66, "band_gap_eV": 1.34, "band_gap_with_spin_orbit_eV": 1.34, "magnetic_order": "antiferromagnetic"}, "notes_on_the_results": {"notes": ["Spin–orbit coupling doesn't change the gap in r²SCAN+rVV10 on this structure, and so is taken not to change HSE06's.", "The remaining notes are on the crystal's structure and ground state.", "The spins lie 9.8 Å or more apart and hardly couple, so they would be paramagnetic at all but the lowest temperatures."]}, "run_times": {"this_property": ["HSE06 single point (98 atoms, 4 k-points, spin-polarised): 56 s on 32 vCPUs (AMD EPYC)."]}}